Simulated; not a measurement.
{"formula": "CuGeON", "space_group": "Pmc2_1", "property": "lattice thermal conductivity", "of": {"temperature_K": 600}, "method": {"name": "the phonons' Boltzmann equation with three-phonon, four-phonon and isotope scattering, and wave-like tunnelling between branches, on forces from r²SCAN", "program": "The DFT code, phono3py 4.13 and FourPhonon 1.3, with our own scripts for the force constants", "known_error": "In our test of r²SCAN near 300 K on 44 crystals that are bonded in three dimensions, it lay typically 13% above single crystals' measured values and 50% above polycrystals', and one in ten was off by a factor of 2."}, "notes": ["The crystal is taken as perfectly ordered, and any mixing of its elements on one kind of site, as in a solid solution, would usually lower the conductivity, and greatly if their masses differ widely.", "The conductivity is a mean over directions, for the perfect lattice as it is at 0 K, whether or not that survives to this temperature.", "The force constants were fitted to the forces in 178 randomly displaced supercells, with Born charges found by perturbation theory with r²SCAN.", "The strongest bonds set the cubic forces' share, which says little of a loosely held atom.", "The carriers' medians are weighted by the heat that each mode carries, and that of the free path needn't be the product of the other two. These medians follow whichever modes still carry the heat, so more scattering can raise them.", "Branches are counted from the lowest at each wavevector.", "The phonons' mesh has 1,309 wavevectors, and a listed mode's share of the heat is that of all its equivalent wavevectors together. The modes nearest Γ also stand for the longer waves that the mesh misses, so their shares, and those of the lowest frequencies, depend on the mesh. The four-phonon rates are sampled at random, so the lifetime and share of a mode that is scattered mostly that way can be far off.", "Tunnelling between branches is in the conductivity, and is left out of the shares of the heat and of the medians.", "The grains' walls are taken to scatter every phonon. The values by axis within one grain have the bulk crystal's tunnelling.", "Wavevectors q are in the reciprocal axes of the conventional cell.", "The remaining notes are on the crystal's structure and ground state.", "r²SCAN puts Cu's and Ag's filled d levels too high, so such a compound's gap is typically 0.6 to 1.1 eV too narrow, and can close."], "values": {"conductivity_W_per_m_K": 11, "conductivity_by_axis_W_per_m_K": {"a": 12, "b": 9.9, "c": 10}, "isotopically_pure_conductivity_W_per_m_K": 11, "conductivity_in_100_nm_grains_W_per_m_K": 7.0, "conductivity_by_axis_within_one_100_nm_grain_W_per_m_K": {"a": 8.0, "b": 5.5, "c": 7.6}, "frequency_below_which_heat_is_carried_in_100_nm_grains_cm-1": {"50%": 90, "90%": 260}, "percent_of_heat_by_the_lowest_three_branches_in_100_nm_grains": 56, "lattice_thermal_diffusivity_mm2_per_s": 3.8, "isochoric_heat_capacity_MJ_per_m3_K": 2.85, "heat_carriers": {"median_free_path_nm": 34, "median_speed_km_per_s": 2.9, "median_lifetime_ps": 10, "percent_of_heat_capacity_that_carries_half_the_heat": 1.4}, "frequency_below_which_heat_is_carried_cm-1": {"50%": 68, "90%": 216}, "percent_of_heat_by_frequency_cm-1": {"0 to 50": 34, "50 to 100": 37, "100 to 150": 12, "150 to 200": 6, "200 to 250": 5, "250 to 300": 3, "over 300": 5}, "percent_of_heat_by_branch": {"1": 24, "2": 27, "3": 19, "4": 6, "5": 4, "6": 3, "7 to 24": 17}, "modes_that_carry_the_most_heat": [{"branch": 1, "at": "q = (0, 1/7, 0)", "equivalent_wavevectors": 2, "frequency_cm-1": 20, "speed_km_per_s": 2.8, "lifetime_ps": 360, "percent_of_heat": 3.4}, {"branch": 2, "at": "q = (1/17, 0, 0)", "equivalent_wavevectors": 2, "frequency_cm-1": 18, "speed_km_per_s": 2.8, "lifetime_ps": 370, "percent_of_heat": 3.0}, {"branch": 2, "at": "q = (1/17, 0, 1/11)", "equivalent_wavevectors": 4, "frequency_cm-1": 31, "speed_km_per_s": 3.8, "lifetime_ps": 78, "percent_of_heat": 1.9}, {"branch": 3, "at": "q = (1/17, 0, 1/11)", "equivalent_wavevectors": 4, "frequency_cm-1": 44, "speed_km_per_s": 5.6, "lifetime_ps": 34, "percent_of_heat": 1.9}, {"branch": 1, "at": "q = (0, 1/7, 1/11)", "equivalent_wavevectors": 4, "frequency_cm-1": 23, "speed_km_per_s": 2.5, "lifetime_ps": 140, "percent_of_heat": 1.6}, {"branch": 2, "at": "q = (0, 0, 1/11)", "equivalent_wavevectors": 2, "frequency_cm-1": 26, "speed_km_per_s": 4.3, "lifetime_ps": 92, "percent_of_heat": 1.6}, {"branch": 3, "at": "q = (1/17, 1/7, 0)", "equivalent_wavevectors": 4, "frequency_cm-1": 52, "speed_km_per_s": 5.2, "lifetime_ps": 31, "percent_of_heat": 1.6}, {"branch": 3, "at": "q = (1/17, 0, 0)", "equivalent_wavevectors": 2, "frequency_cm-1": 42, "speed_km_per_s": 6.0, "lifetime_ps": 40, "percent_of_heat": 1.5}], "heat_capacity_weighted_anharmonic_linewidth_percent_of_frequency": 2.2, "cubic_forces_at_classical_thermal_displacements_percent_of_harmonic": 23, "four_phonon_percent_of_heat_carrying_phonons_scattering": 21, "tunnelling_percent_of_conductivity": 2}, "structure": {"cell": {"a": 3.066, "b": 6.745, "c": 5.1}, "sites": [["Cu", "2a", 0, 0.0112, 0], ["Ge", "2b", 0.5, 0.3512, 0.3187], ["O", "2b", 0.5, 0.4207, 0.6531], ["N", "2a", 0, 0.2054, 0.2626]], "relaxed_in": "r²SCAN", "starting_structure": "a calculated one from the Open Quantum Materials Database"}, "ground_state": {"method": "r²SCAN", "program": "dft", "energy_above_hull_meV_per_atom": 102, "magnetic_order": "none"}, "notes_on_the_results": {"notes": ["The conductivity would be 32% higher without four-phonon scattering, and unchanged in the relaxation-time approximation.", "Our own correction for the longest sound waves, which phono3py's mesh samples poorly, gives 11% of the conductivity.", "Tunnelling isn't calculated again for the mean values without four-phonon scattering, with one isotope of each element and in grains, but is held at 0.27 W/(m K).", "By the fitted force constants, the lowest optical mode at Γ is 92 cm⁻¹, with 74% of its kinetic energy on Cu and 21% on Ge; and the lowest mode of the waves that double the cell, at q = (0, 1/2, 1/2), is 58 cm⁻¹, moving the atoms mostly along a, with 44% of its kinetic energy on Ge, 36% on Cu and 11% on O.", "A separate calculation of its harmonic spectrum, by frozen waves, found no imaginary mode at its own wavevectors."]}, "run_times": {"this_property": ["Drawing of randomly displaced supercells: 1 s on 4 vCPUs (AMD EPYC).", "r²SCAN single point, 144 runs: from 8 s (24 atoms, 18 k-points) to 58 s (40 atoms, 12 k-points) on 4 vCPUs (AMD EPYC), summing to 66 min.", "r²SCAN single point, 38 runs: from 10 s (40 atoms, 18 k-points) to 22 s (40 atoms, 24 k-points) on 16 vCPUs (AMD EPYC), summing to 9.4 min.", "r²SCAN DFPT permittivity and Born charges with their ground state (8 atoms, 144 k-points, further k-points of its own for the field's response): 24 s on 16 vCPUs (AMD EPYC).", "phono3py and FourPhonon, phonon Boltzmann transport with three-phonon scattering and randomly sampled four-phonon processes, after a fit of force constants to given forces (8 atoms, 1,309 three-phonon q-points): 4.4 min on 16 vCPUs (AMD EPYC).", "Together these used 8.2 vCPU-hours."]}}